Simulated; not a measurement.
{"formula": "Eu2SnO4", "space_group": "Pbam", "property": "magnetic ordering temperature, exchange couplings and magnons", "method": {"name": "r²SCAN+U (U = 5.4 eV on Eu) linear response, with a classical Monte Carlo", "program": "The DFT code and UppASD 6.0.2"}, "notes": ["The spins are turned slightly, with all the electrons free to relax, and the energy is mapped on E = −Σ J e·e over pairs of unit vectors, so a positive J favours parallel spins.", "The Curie–Weiss temperature is much rougher than an ordering temperature, and can have the wrong sign where couplings compete.", "A coupling's neighbours are the number of such pairs that an atom of its first site has, on average.", "The values leave out spin–orbit coupling.", "The remaining notes are on the crystal's structure and ground state.", "r²SCAN puts Eu's filled 4f levels too high, which narrows the gap of a compound of divalent Eu or closes it, and its volume can be 5% too small.", "Without a U, r²SCAN can turn an insulating oxide or halide with moments into a metal.", "r²SCAN can choose the wrong magnetic order in a metal."], "caution": "Some of these results are doubtful; see the notes after them.", "values": {"curie_temperature_K": 48, "mean_field_temperature_K": 71, "curie_weiss_temperature_K": 71, "model_keeps_the_order": true, "magnon_bandwidth_meV": 9.8, "spin_wave_stiffness_meV_Å2": 11, "exchange_stiffness_pJ_per_m": 0.59, "mean_spins_with_what_they_induce_μB": {"Eu": 7.0}, "chief_couplings": [{"pair": "Eu–Eu", "distance_Å": 3.36, "neighbours": 2, "J_meV": 3.15}, {"pair": "Eu–Eu", "distance_Å": 3.37, "neighbours": 2, "J_meV": 4.22}, {"pair": "Eu–Eu", "distance_Å": 3.62, "neighbours": 1, "J_meV": 2.28}, {"pair": "Eu–Eu", "distance_Å": 4.76, "neighbours": 4, "J_meV": 0.2}, {"pair": "Eu–Eu", "distance_Å": 5.46, "neighbours": 2, "J_meV": 0.12}]}, "structure": {"cell": {"a": 6.042, "b": 9.982, "c": 3.375}, "sites": [["Eu", "4g", 0.0671, 0.3232, 0], ["Sn", "2b", 0, 0, 0.5], ["O", "4g", 0.2132, 0.05, 0], ["O", "4h", 0.1314, 0.8106, 0.5]], "relaxed_in": "r²SCAN", "starting_structure": "a calculated one from the Open Quantum Materials Database"}, "ground_state": {"method": "r²SCAN", "program": "dft", "energy_above_hull_meV_per_atom": 122, "magnetic_order": "ferromagnetic"}, "notes_on_the_results": {"notes": ["Europium's couplings are weak, so they can be sensitive to the PAW data, to the U, and to the orbitals on which that acts, which here are orthogonalised pseudo-atomic ones.", "In this calculation it is an insulator, with a gap of 0.24 eV. That is judged on a k-mesh, between whose points so narrow a gap may close.", "All of one atom's couplings add up to: Eu +18.4 meV. The model fades them out between 7 and 14 Å, and each sum is of the faded ones, though the chief couplings are given whole.", "In the model this order is stable against every small turn, so no spiral, canting or other order lies lower.", "The magnons are from linear spin-wave theory without anisotropy. Their stiffness is the geometric mean of three principal values that run from 7.2 to 15 meV Å².", "The response is on a k-mesh of 162 points, with a smearing of 0.05 eV.", "The remaining notes are on the crystal's structure and ground state.", "Learned potentials relaxed some other structures of this formula and put them higher, and DFT didn't calculate them, so one may still be lower.", "Going by its formulas, the lowest mixture of competing phases holds more trivalent Eu than the crystal does. r²SCAN binds that ion too weakly, and so puts the crystal too low against that mixture."]}, "run_times": {"this_property": ["r²SCAN+U single point (14 atoms, 72 k-points, spin-polarised, light settings): 32 s on 4 vCPUs (Intel Xeon).", "r²SCAN+U single point with exchange couplings (14 atoms, 162 k-points, spin-polarised): 10 min on 4 vCPUs (Intel Xeon).", "UppASD, classical Heisenberg Monte Carlo temperature scan with the model's ground state and spin waves (4 spins and 468 couplings per cell, supercells of some thousands of spins): 2.2 min on 2 vCPUs (AMD EPYC).", "Together these used 47 vCPU-minutes."]}}